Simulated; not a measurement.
{"formula": "AgCuAs2Se4", "space_group": "Fmm2", "property": "Bader charges", "method": {"name": "r²SCAN+rVV10, with Bader's analysis of the density", "program": "our DFT code", "known_error": "In our tests on over 100 crystals, our DFT code's and VASP's mean charges of an element differed by 0.01 e in the median, and by about 0.3 e at most, in perchlorates, where our DFT code's match a calculation with all the electrons."}, "notes": ["Sites are numbered by element in the order of the structure's list, and are given only where an element's atoms differ by 0.05 e or more.", "A Bader charge is not an oxidation state: in a salt it's usually smaller, and in an alloy it also counts how the atoms share the space.", "Our own script averages the atoms' charges, and gives any maximum of the density on a bond between two like atoms of a non-metal or metalloid to those atoms.", "Electrons between the atoms, as in an electride, count as an atom's unless the density has a maximum there.", "The remaining notes are on the crystal's structure and ground state.", "r²SCAN+rVV10 puts Cu's and Ag's filled d levels too high, so such a compound's gap is typically 0.6 to 1.1 eV too narrow, and can close."], "caution": "The crystal's structure or ground state is in some doubt; see the notes after the results.", "structure": {"cell": {"a": 7.817, "b": 10.579, "c": 7.977}, "sites": [["Ag", "4a", 0, 0, 0], ["Cu", "4a", 0, 0, 0.5183], ["As", "8b", 0.25, 0.25, 0.2434], ["Se", "8c", 0, 0.2274, 0.4441], ["Se", "8d", 0.2361, 0, 0.7164]], "relaxed_in": "r²SCAN+rVV10", "starting_structure": "a calculated one from the Alexandria database"}, "values": {"mean_charges_e": {"Ag": 0.39, "Cu": 0.49, "As": 0.45, "Se": -0.44}, "charges_of_unlike_sites_e": {"Se1": -0.38, "Se2": -0.51}, "mean_basin_volumes_Å3": {"Ag": 19.1, "Cu": 13.2, "As": 19.0, "Se": 23.6}}, "ground_state": {"method": "r²SCAN+rVV10", "program": "our DFT code", "energy_above_hull_meV_per_atom": 105, "magnetic_order": "none"}, "notes_on_the_results": {"notes": ["The remaining notes are on the crystal's structure and ground state.", "The crystal's relaxation moved far from the starting structure."]}, "run_times": {"this_property": ["Our DFT code, r²SCAN+rVV10 single point with Bader charges (8 atoms, 600 k-points): 16 s on 16 vCPUs (AMD EPYC)."]}}